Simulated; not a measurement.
{"material": "amorphous Al₆₂Y₃₁La₇ oxide", "family": "amorphous high-κ oxides", "design": {"base": "Al", "second": "Y", "second_percent": 31, "third": "La", "third_percent": 7, "fourth": null, "fourth_percent": 0, "nitrogen": 0}, "nominal_atomic_percent": {"Al": 24.8, "La": 2.8, "O": 60.0, "Y": 12.4}, "method": "One cell of this glass, which learned potentials quenched from the melt and DFT then relaxed. One cell's values scatter about the glass's. Springs kept the hot anions from pairing. So fast a quench leaves more disorder than a real glass has, and the composition may really crystallise or unmix. VASP then calculated the cells in r²SCAN+rVV10 at one k-point, without spin. A cell counts as relaxed if no force is over 0.15 eV/Å. A learned potential proposes how the ions follow a strain or a field, and directions in which it slides are pinned. That can leave one cell's modulus a fifth too high. The moduli are Voigt's averages, an upper bound. Neighbours are counted within 1.32 times the cation's usual distance to its three nearest anions, and their means are over the cations. The mean bond length averages each kind of bond's median. The formation energy is from the elements' crystals and molecules, whose runs had their own cutoff and k-meshes, with no correction. The electrons' responses are plain r²SCAN's. The spectrum is of independent electrons on a finer mesh, with the empty bands raised by HSE06's shift. Tauc's line is fitted where α is 30,000 to 200,000 per cm, and no gap is given where it ends well below the cells' lowest transitions. The index is at 633 nm, from ε∞ in a finite field, with that spectrum's dispersion.", "check_against_measurements": {"summary": "Against measurements on dense films and bulk glasses of oxides and oxynitrides, this method's mean error, and its root-mean-square error in a change, were: density 1% low and 5% (45 cases); Young's modulus 18% low and 21% (29 cases); index 1% high and 3% (34 cases); dielectric constant κ 3% low and 37% (76 cases); Tauc gap 13% low and 23% (31 cases, and 1 with no value). Over amorphous materials of all sorts, they were 1% high and 2% for 50 bond lengths, and 1% high and 13% for 53 coordination numbers. No formation energy or thermal conductivity was compared.", "properties": {"density": {"bar": "met", "least_change_taken_as_resolved": "12%"}, "Young's modulus": {"bar": "missed, with an error in a change of 21% (23% among films), against a bar of 11% and 64% for predicting no change", "least_change_taken_as_resolved": "26%"}, "refractive index": {"bar": "missed, with an error in a change of 4.1% among films, against a bar of 3.5% and 19% for predicting no change", "least_change_taken_as_resolved": "7%"}, "dielectric constant κ": {"bar": "missed, with an error in a change of 37% (45% among films), against a bar of 15% and 90% for predicting no change", "least_change_taken_as_resolved": "57%"}, "Tauc gap": {"bar": "missed, with an error in a change of 23%, against a bar of 9% and 39% for predicting no change", "least_change_taken_as_resolved": "26%"}, "mean bond length": {"bar": "missed, with an error in a change of 2.7% among films, against a bar of 2% and 22% for predicting no change", "least_change_taken_as_resolved": "4%"}, "mean coordination number": {"bar": "missed, with an error in a change of 13% (15% among films), against a bar of 10% and 69% for predicting no change", "least_change_taken_as_resolved": "17%"}}}, "atoms_in_the_cell": {"Al": 25, "La": 3, "O": 60, "Y": 12}, "density_g_per_cm3": 4.193, "youngs_modulus_gpa": 128.681, "mean_coordination": 5.3, "mean_bond_length_angstrom": 2.067, "formation_energy_ev_per_atom": -3.478, "static_dielectric_constant": 13.831, "refractive_index": 1.817, "tauc_gap_ev": 5.869, "bulk_modulus_gpa": 113.885, "shear_modulus_gpa": 49.052, "electronic_dielectric_constant": 3.236, "hse06_gap_between_levels_at_gamma_ev": 5.436, "failures": [], "structure_from_the_learned_potential": {"cubic_cell_side_angstrom": 10.745, "positions_angstrom": {"Al": [[2.302, 2.562, 7.374], [3.93, 9.339, 6.696], [8.088, 3.275, 8.869], [2.978, 7.195, 4.657], [4.029, 0.939, 0.472], [8.689, 1.14, 0.137], [8.218, 2.418, 6.302], [5.002, 9.11, 9.487], [9.669, 0.781, 7.684], [3.963, 4.797, 4.342], [6.832, 7.058, 5.107], [7.561, 7.856, 7.897], [6.016, 4.949, 7.439], [1.679, 10.059, 8.098], [9.948, 9.373, 2.929], [3.249, 3.296, 2.032], [7.091, 5.659, 9.9], [1.905, 9.999, 4.701], [3.226, 6.241, 7.171], [2.546, 7.475, 9.963], [7.035, 4.495, 4.291], [0.651, 1.752, 5.023], [1.759, 9.633, 0.699], [0.248, 3.275, 1.983], [4.847, 9.116, 3.581]], "La": [[5.583, 1.239, 8.192], [10.735, 5.54, 8.895], [10.392, 8.033, 6.103]], "O": [[0.035, 2.548, 3.574], [1.775, 3.173, 1.087], [7.562, 3.925, 2.542], [8.599, 4.709, 9.773], [7.93, 8.033, 6.148], [4.245, 2.195, 10.025], [1.231, 3.031, 6.071], [4.332, 5.141, 7.897], [10.663, 5.853, 6.572], [9.965, 2.274, 0.935], [4.371, 4.437, 1.295], [10.606, 9.91, 7.704], [7.454, 2.046, 9.917], [2.617, 8.197, 1.113], [5.95, 4.353, 9.822], [2.305, 5.925, 0.082], [8.475, 10.28, 3.374], [10.644, 4.941, 2.431], [6.873, 6.484, 0.646], [5.39, 8.502, 2.076], [7.884, 0.649, 7.273], [0.206, 9.556, 1.45], [9.211, 7.647, 8.434], [10.292, 6.938, 0.144], [6.856, 6.295, 8.283], [1.498, 9.087, 9.708], [5.359, 3.755, 4.227], [5.171, 10.43, 10.699], [8.477, 3.712, 5.055], [1.8, 3.603, 8.786], [9.94, 0.753, 9.549], [9.38, 2.699, 7.819], [4.338, 7.569, 9.957], [6.234, 5.554, 5.805], [7.014, 1.665, 5.05], [9.648, 7.659, 2.849], [8.38, 10.092, 0.263], [1.287, 6.93, 4.22], [9.863, 1.227, 5.787], [3.717, 9.76, 8.403], [2.057, 6.841, 8.324], [7.444, 6.181, 3.756], [6.425, 9.049, 8.476], [7.465, 1.405, 1.586], [2.137, 9.569, 6.415], [4.325, 1.868, 1.966], [5.526, 10.72, 3.54], [6.923, 3.379, 7.473], [3.83, 7.63, 6.271], [1.726, 1.066, 8.18], [2.358, 0.47, 0.49], [0.276, 9.642, 4.302], [3.964, 2.353, 6.831], [5.864, 8.425, 4.785], [2.197, 0.94, 4.591], [3.16, 8.951, 4.043], [5.011, 10.614, 6.179], [2.743, 3.748, 3.627], [4.044, 6.364, 3.507], [2.863, 5.441, 5.628]], "Y": [[8.593, 5.98, 1.947], [6.822, 10.074, 1.698], [6.216, 3.106, 0.962], [4.625, 6.709, 1.316], [3.629, 4.347, 9.84], [9.901, 9.019, 9.956], [7.119, 10.243, 5.362], [4.558, 1.666, 4.662], [8.542, 2.001, 3.407], [0.897, 6.896, 1.877], [0.686, 4.781, 4.846], [0.998, 1.911, 10.114]]}}, "structure_relaxed_by_dft": {"cubic_cell_side_angstrom": 10.728, "positions_angstrom": {"Al": [[2.31, 2.552, 7.366], [3.925, 9.316, 6.7], [8.09, 3.281, 8.863], [2.994, 7.181, 4.651], [4.022, 0.934, 0.436], [8.673, 1.146, 0.134], [8.226, 2.429, 6.296], [4.975, 9.063, 9.475], [9.667, 0.778, 7.673], [3.973, 4.782, 4.327], [6.813, 7.054, 5.069], [7.546, 7.832, 7.87], [6.008, 4.941, 7.402], [1.675, 10.019, 8.092], [9.932, 9.354, 2.946], [3.245, 3.273, 2.041], [7.092, 5.674, 9.89], [1.904, 9.974, 4.706], [3.241, 6.237, 7.157], [2.512, 7.459, 9.949], [7.043, 4.5, 4.26], [0.661, 1.734, 5.021], [1.737, 9.602, 0.713], [0.257, 3.246, 1.987], [4.821, 9.155, 3.565]], "La": [[5.611, 1.195, 8.207], [0.013, 5.552, 8.932], [10.385, 8.001, 6.1]], "O": [[0.044, 2.496, 3.559], [1.776, 3.142, 1.092], [7.575, 3.927, 2.523], [8.592, 4.707, 9.78], [7.913, 8.019, 6.125], [4.216, 2.202, 9.979], [1.247, 3.02, 6.056], [4.335, 5.129, 7.886], [10.654, 5.831, 6.584], [9.951, 2.273, 0.924], [4.314, 4.457, 1.298], [10.59, 9.883, 7.687], [7.439, 2.058, 9.906], [2.582, 8.14, 1.088], [5.931, 4.389, 9.881], [2.113, 5.888, 10.708], [8.458, 10.264, 3.366], [10.648, 4.909, 2.456], [6.904, 6.568, 0.625], [5.296, 8.578, 2.027], [7.877, 0.644, 7.275], [0.178, 9.559, 1.454], [9.189, 7.623, 8.433], [10.188, 6.934, 0.22], [6.852, 6.268, 8.258], [1.472, 9.061, 9.702], [5.375, 3.749, 4.176], [5.177, 10.428, 10.628], [8.487, 3.73, 5.045], [1.788, 3.593, 8.767], [9.926, 0.744, 9.538], [9.381, 2.696, 7.822], [4.312, 7.514, 9.952], [6.229, 5.543, 5.769], [7.022, 1.678, 5.059], [9.654, 7.636, 2.905], [8.333, 10.087, 0.237], [1.295, 6.92, 4.237], [9.85, 1.235, 5.79], [3.681, 9.72, 8.406], [2.057, 6.881, 8.269], [7.399, 6.187, 3.701], [6.379, 9.008, 8.436], [7.465, 1.411, 1.582], [2.132, 9.516, 6.409], [4.33, 1.862, 1.927], [5.525, 0.017, 3.553], [6.924, 3.389, 7.475], [3.871, 7.614, 6.253], [1.718, 1.049, 8.15], [2.358, 0.444, 0.479], [0.27, 9.656, 4.308], [3.983, 2.353, 6.841], [5.872, 8.428, 4.714], [2.217, 0.93, 4.614], [3.153, 8.935, 4.04], [5.002, 10.585, 6.18], [2.756, 3.711, 3.643], [4.043, 6.348, 3.487], [2.886, 5.438, 5.612]], "Y": [[8.62, 5.984, 1.912], [6.812, 10.079, 1.706], [6.195, 3.106, 0.98], [4.706, 6.711, 1.334], [3.608, 4.362, 9.834], [9.858, 9.003, 9.962], [7.114, 10.233, 5.349], [4.554, 1.679, 4.689], [8.537, 1.992, 3.403], [0.903, 6.86, 1.902], [0.671, 4.768, 4.85], [1.006, 1.898, 10.092]]}}, "run_times": ["melt and quench on the learned potential PET-MAD-S 1.6 (with VASP's single points, to correct its pressure), 6 runs (100 atoms): 3,637 to 3,896 s each on 4 vCPUs (Intel Xeon).", "r²SCAN+rVV10 relaxation in VASP, 6 runs (100 atoms): 393 to 967 s each on 16 vCPUs (AMD EPYC, Intel Xeon).", "r²SCAN response to a field in VASP, 4 runs (100 atoms): 1,977 to 4,659 s each on 16 vCPUs (AMD EPYC).", "r²SCAN+rVV10 force constants in VASP, 4 runs (100 atoms): 473 to 756 s each on 16 vCPUs (AMD EPYC, Intel Xeon).", "r²SCAN+rVV10 elastic constants in VASP, 6 runs (100 atoms): 821 to 1,108 s each on 16 vCPUs (AMD EPYC, Intel Xeon).", "HSE06 levels in VASP, 4 runs (100 atoms): 182 to 246 s each on 16 vCPUs (AMD EPYC).", "r²SCAN optical spectrum in VASP, 4 runs (100 atoms): 596 to 1,171 s each on 16 vCPUs (AMD EPYC, Intel Xeon)."]}